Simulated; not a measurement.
{"property": "hyperfine couplings of a paramagnetic defect, as ESR and ENDOR would see them", "host": "α-quartz SiO₂", "formula": "SiO2", "defect": "Ge on a site of Si next to an interstitial Li", "symbol": "Ge_Si–Li_i", "charge": 0, "spin_S": "1/2", "method": "Every coupling is calculated by DFT, and not measured, in the plane-wave PAW program VASP 6.6.1 (a patched build), with the tensors as in Szász, Hornos, Marsman and Gali (Phys. Rev. B 88, 075202). Each is under its method's name: the screened hybrid HSE06; DD-PBE0, an unscreened hybrid with a share of 1/ε∞ = 0.417 of exact exchange (with ε∞ from r²SCAN in our DFT code); the meta-GGA r²SCAN; or the GGA PBEsol. With less exact exchange a trapped carrier tends to spread further. The cell has 144 sites, on r²SCAN's lattice from our DFT code, with the Γ point alone, a cutoff of 435 eV and the PAW files Ge_d_GW, Li_sv_GW, O and Si_GW. The starting structure and the spin came from an earlier search over sites, shapes and spins, in r²SCAN and HSE06 in our DFT code. HSE06 relaxed it at that spin, aiming at forces under 0.05 eV/Å. Each method was then made self-consistent at that one structure and spin, from HSE06's orbitals. The contact term includes VASP's perturbative term for the core's polarisation at O, which VASP finds with a GGA's potential in every method. It leaves out the frozen core's polarisation at Ge and Si. The calculation is scalar-relativistic, with no spin–orbit coupling, and so has no g shift and no orbital term. It has no vibrations either. Nuclear spins, moments and abundances are from EasySpin's table, after Stone (IAEA INDC(NDS)-0658 and 0650).", "lab_check": "For nuclei other than transition-metal guests' own, the method passed its check against 73 measured couplings of 45 centres: HSE06's median error in a coupling's size was 7%, with 65 within 30%. DD-PBE0's was 7%, r²SCAN's 10% and PBEsol's 19%. HSE06's median error in 16 measured quadrupole couplings' sizes was 8%, and 58 of 71 centres had the point group of their source's model. Signs weren't checked, and many of the measured values were read from abstracts or from others' tables. Another 8 measured centres have no finished calculation.", "known_error": "In tests in HSE06 on a few centres, the largest coupling of the atom with the most spin changed by up to 7% in a cell twice as large (5 centres, in SiC, AlN, Si₃N₄ and HfO₂), by up to 3% with a higher cutoff and finer grids (9 centres), and by under 1% when relaxed further (10). In the first two of those tests, weaker couplings changed by up to 11% and 6%. All of those were at the Γ point. For five more centres in smaller cells of InGaZnO₄, In₂O₃ and ZnO, three of them at a mean-value point, the higher cutoff and finer grids changed none by over 4%. In narrower gaps the spin reaches further, and the errors are larger: for Se⁺ in Si, in PBEsol, 512 sites on a mesh changed the nearest Si's coupling by about 20%, and a weaker one by over a factor of two. Each PAW file was tested on a few small radicals or free ions, against all-electron X2C in PySCF in the same functional, with the coupling's operator by our own code. Each isotope below has VASP's error in a for the worst test with s-like spin, and for the worst with pure p or d spin, whose a comes from polarisation alone, where there was such a test. Those errors are percentages of the all-electron HSE06 value, and a positive one lies on the side away from zero. With p or d spin, much of r²SCAN's and PBEsol's difference from HSE06 in a is this error in the core's treatment, so b and the atoms' spins compare the functionals more fairly. The field gradients weren't tested in that way. Quadrupole couplings of B, Zn, Ga, Ge and In may be somewhat off. Searching 61 defects again, with three times the random moves, found a lower state at 7 of their 183 stable charges (4%).", "definitions": "Couplings are for H = S·A·I, with the state's whole spin S, and include the sign of the isotope's magnetic moment. The isotropic part a is the contact term. The axial part b is half of the dipolar principal value of largest size, so an axial tensor has a + 2b along its axis and a − b across it. At g = 2, 28.0 MHz splits a line by 1 mT. Vzz is the electric field gradient's principal value of largest size, and η is |Vxx − Vyy|/|Vzz|. In the methods other than HSE06, b and Vzz are from the principal values whose axes lie nearest to HSE06's. An atom's spin is the net spin, in electrons, of all the space that is nearer to it than to any other atom, so a vacancy's is shared among its neighbours. The parts by angular momentum are those within its PAW sphere, which misses much of a diffuse orbital and can take in some of a neighbour's. Places are in Å from the defect's middle. They and the axes are in the Cartesian frame of the primitive cell below. A small v is a vacancy.", "notes": ["In the search this charge was never the lowest, at any Fermi level in the gap, so it would be seen only out of equilibrium, as after light or irradiation.", "The quadrupole coupling of Li may be somewhat too large. "], "structure_in_HSE06": {"in_words": "One Ge lies 0.35 Å from a 4-fold site of Si, with 4 O at 1.78 to 2.01 Å. One Li lies between the sites, with 4 O at 1.83 to 2.00 Å and 1 Si at 2.58 Å. Those two atoms are 2.75 Å apart.", "atoms_as_element_x_y_z_spin": ["Ge 0.78 1.13 -0.04 0.47", "Li -0.78 -1.13 0.04 0.00", "O -0.12 2.60 -0.50 0.07", "O 1.89 1.71 1.27 0.17", "O 0.28 -0.39 -1.25 0.19", "O -0.53 0.40 1.09 0.01", "O -2.45 -1.95 -0.61 0.00", "O -0.60 -3.01 0.70 0.00"]}, "spin_on_all_atoms_by_element": {"HSE06": {"Ge": 0.47, "Li": 0.0, "O": 0.52, "Si": 0.01}, "DD-PBE0": {"Ge": 0.48, "Li": 0.0, "O": 0.51, "Si": 0.01}, "r²SCAN": {"Ge": 0.46, "Li": 0.0, "O": 0.52, "Si": 0.01}, "PBEsol": {"Ge": 0.43, "Li": 0.0, "O": 0.54, "Si": 0.02}}, "isotopes": {"⁷³Ge": {"I": "9/2", "γ/2π_MHz/T": -1.49, "Q_barn": -0.19, "natural_abundance_percent": 7.73, "tests_on_radicals": {"with s-like spin": {"all_electron_a_in_HSE06_MHz": -209, "VASP's_error_percent": {"HSE06": -3, "r²SCAN": -4, "PBEsol": 0}}, "with pure p spin": {"all_electron_a_in_HSE06_MHz": -60.2, "VASP's_error_percent": {"HSE06": -12, "r²SCAN": -18, "PBEsol": 1}}, "VASP's_error_in_b_in_HSE06_percent": -1}}, "⁷Li": {"I": "3/2", "γ/2π_MHz/T": 16.548, "Q_barn": -0.04, "natural_abundance_percent": 92.41, "tests_on_radicals": {"with s-like spin": {"all_electron_a_in_HSE06_MHz": 385, "VASP's_error_percent": {"HSE06": -5, "r²SCAN": -7, "PBEsol": -4}}}}, "¹⁷O": {"I": "5/2", "γ/2π_MHz/T": -5.774, "Q_barn": -0.0256, "natural_abundance_percent": 0.038, "tests_on_radicals": {"with s-like spin": {"all_electron_a_in_HSE06_MHz": -275, "VASP's_error_percent": {"HSE06": 3, "r²SCAN": 15, "PBEsol": 6}}, "with pure p spin": {"all_electron_a_in_HSE06_MHz": -58.8, "VASP's_error_percent": {"HSE06": 5, "r²SCAN": 69, "PBEsol": 19}}, "VASP's_error_in_b_in_HSE06_percent": 2}}, "²⁹Si": {"I": "1/2", "γ/2π_MHz/T": -8.465, "natural_abundance_percent": 4.6832, "tests_on_radicals": {"with s-like spin": {"all_electron_a_in_HSE06_MHz": -416, "VASP's_error_percent": {"HSE06": 1, "r²SCAN": -5, "PBEsol": 2}}, "with pure p spin": {"all_electron_a_in_HSE06_MHz": -145, "VASP's_error_percent": {"HSE06": 3, "r²SCAN": -15, "PBEsol": 8}}, "VASP's_error_in_b_in_HSE06_percent": -1}}}, "about_the_shells": "No symmetry was imposed on the runs. The approximate point group has those of the crystal's operations that keep the nearby atoms within 0.07 Å (0.2 Å in a flexible network, if its bonds match), and the main spins and their couplings within 15%, in HSE06 or on a mesh if one was run. Spins and tensors are averaged over it, since the supercell and its k-point often have less symmetry than the defect. Where they split like nuclei by more than that, the group found is too low. A shell is the nuclei of one element that lie about as far from the defect's middle and whose principal values match within about 5% of the largest, by symmetry or by chance. Its values are their mean, and its place, neighbours and axis are those of one of them. Only the defect's own atoms, those with the most spin and the most strongly coupled are given, and none that lies nearly as close to the defect's image in the next cell. The values are for one frozen structure, whose spin can be gathered on fewer atoms than ESR finds. A real centre that hops or tunnels between like distortions shows their average, and one on another of the host's sites may differ.", "approximate_point_group": "C1", "shells": [{"nucleus": "⁷³Ge", "count": 1, "role": "the defect's own and the one with the most spin in HSE06", "place_Å": "0.78 1.13 -0.04", "neighbours": "4 O at 1.78 to 2.01 Å", "spin_on_each_atom": {"HSE06": 0.468, "DD-PBE0": 0.483, "r²SCAN": 0.46, "PBEsol": 0.43}, "spin_in_its_sphere_in_HSE06": {"s": 0.225, "p": 0.099, "d": 0.012}, "isotropic_a_MHz": {"HSE06": -823, "DD-PBE0": -842, "r²SCAN": -804, "PBEsol": -780}, "axial_b_MHz": {"HSE06": -13.1, "DD-PBE0": -14.5, "r²SCAN": -12.7, "PBEsol": -10.5}, "principal_values_in_HSE06_MHz": [-849, -812, -809], "axis_of_b_in_HSE06": "0.74 -0.32 -0.60", "quadrupole_coupling_eQVzz/h_MHz": {"HSE06": -36.2, "DD-PBE0": -38.3, "r²SCAN": -35.4, "PBEsol": -32.7}, "η_in_HSE06": 0.74}, {"nucleus": "⁷Li", "count": 1, "role": "the defect's own", "place_Å": "-0.78 -1.13 0.04", "from_the_nearest_atom_with_the_most_spin_Å": 2.75, "neighbours": "4 O at 1.83 to 2.00 Å and 1 Si at 2.58 Å", "spin_on_each_atom": {"HSE06": 0.002, "DD-PBE0": 0.002, "r²SCAN": 0.002, "PBEsol": 0.003}, "isotropic_a_MHz": {"HSE06": 0.35, "DD-PBE0": 0.02, "PBEsol": 1.06}, "axial_b_MHz": {"HSE06": 1.07, "DD-PBE0": 1.09, "r²SCAN": 1.06, "PBEsol": 1.02}, "principal_values_in_HSE06_MHz": [2.49, -1.18, -0.25], "axis_of_b_in_HSE06": "0.68 0.55 -0.49", "quadrupole_coupling_eQVzz/h_MHz": {"HSE06": -0.15, "DD-PBE0": -0.15, "r²SCAN": -0.15, "PBEsol": -0.14}}, {"nucleus": "¹⁷O", "count": 1, "place_Å": "0.28 -0.39 -1.25", "from_the_nearest_atom_with_the_most_spin_Å": 2.01, "neighbours": "1 Si at 1.61 Å, 1 Li at 1.83 Å and 1 Ge at 2.01 Å", "spin_on_each_atom": {"HSE06": 0.194, "DD-PBE0": 0.194, "r²SCAN": 0.195, "PBEsol": 0.194}, "spin_in_its_sphere_in_HSE06": {"s": 0.018, "p": 0.151}, "isotropic_a_MHz": {"HSE06": -156, "DD-PBE0": -165, "r²SCAN": -161, "PBEsol": -144}, "core's_part_of_a_in_HSE06_MHz": 24.3, "axial_b_MHz": {"HSE06": -31.7, "DD-PBE0": -32.1, "r²SCAN": -32.0, "PBEsol": -30.2}, "principal_values_in_HSE06_MHz": [-219, -124, -124], "axis_of_b_in_HSE06": "0.55 0.69 0.47", "quadrupole_coupling_eQVzz/h_MHz": {"HSE06": -3.5, "DD-PBE0": -3.56, "r²SCAN": -3.35, "PBEsol": -3.34}, "η_in_HSE06": 0.83}, {"nucleus": "¹⁷O", "count": 1, "place_Å": "1.89 1.71 1.27", "from_the_nearest_atom_with_the_most_spin_Å": 1.81, "neighbours": "1 Si at 1.60 Å and 1 Ge at 1.81 Å", "spin_on_each_atom": {"HSE06": 0.166, "DD-PBE0": 0.164, "r²SCAN": 0.169, "PBEsol": 0.168}, "spin_in_its_sphere_in_HSE06": {"s": 0.014, "p": 0.131}, "isotropic_a_MHz": {"HSE06": -122, "DD-PBE0": -128, "r²SCAN": -129, "PBEsol": -115}, "core's_part_of_a_in_HSE06_MHz": 21.5, "axial_b_MHz": {"HSE06": -28.0, "DD-PBE0": -28.0, "r²SCAN": -28.7, "PBEsol": -27.2}, "principal_values_in_HSE06_MHz": [-178, -94.9, -94.0], "axis_of_b_in_HSE06": "0.20 0.49 0.85", "quadrupole_coupling_eQVzz/h_MHz": {"HSE06": -4.83, "DD-PBE0": -4.91, "r²SCAN": -4.59, "PBEsol": -4.64}, "η_in_HSE06": 0.67}, {"nucleus": "¹⁷O", "count": 1, "place_Å": "-0.12 2.60 -0.50", "from_the_nearest_atom_with_the_most_spin_Å": 1.78, "neighbours": "1 Si at 1.60 Å and 1 Ge at 1.78 Å", "spin_on_each_atom": {"HSE06": 0.068, "DD-PBE0": 0.066, "r²SCAN": 0.069, "PBEsol": 0.073}, "spin_in_its_sphere_in_HSE06": {"s": 0.008, "p": 0.051}, "isotropic_a_MHz": {"HSE06": -69.7, "DD-PBE0": -69.3, "r²SCAN": -72.4, "PBEsol": -71.6}, "core's_part_of_a_in_HSE06_MHz": 7.95, "axial_b_MHz": {"HSE06": -11.4, "DD-PBE0": -11.2, "r²SCAN": -11.6, "PBEsol": -11.5}, "principal_values_in_HSE06_MHz": [-92.5, -58.6, -58.2], "axis_of_b_in_HSE06": "-0.66 0.72 0.19", "quadrupole_coupling_eQVzz/h_MHz": {"HSE06": -5.75, "DD-PBE0": -5.83, "r²SCAN": -5.5, "PBEsol": -5.51}, "η_in_HSE06": 0.44}, {"nucleus": "¹⁷O", "count": 1, "place_Å": "-0.53 0.40 1.09", "from_the_nearest_atom_with_the_most_spin_Å": 1.88, "neighbours": "1 Si at 1.61 Å, 1 Li at 1.87 Å and 1 Ge at 1.88 Å", "spin_on_each_atom": {"HSE06": 0.012, "DD-PBE0": 0.01, "r²SCAN": 0.011, "PBEsol": 0.016}, "spin_in_its_sphere_in_HSE06": {"s": 0.003, "p": 0.007}, "isotropic_a_MHz": {"HSE06": -25.3, "DD-PBE0": -21.7, "r²SCAN": -24.3, "PBEsol": -32.2}, "core's_part_of_a_in_HSE06_MHz": 0.72, "axial_b_MHz": {"HSE06": -2.01, "DD-PBE0": -1.83, "r²SCAN": -1.92, "PBEsol": -2.31}, "principal_values_in_HSE06_MHz": [-29.3, -23.4, -23.1], "axis_of_b_in_HSE06": "0.80 0.30 -0.51", "quadrupole_coupling_eQVzz/h_MHz": {"HSE06": -5.7, "DD-PBE0": -5.77, "r²SCAN": -5.49, "PBEsol": -5.45}, "η_in_HSE06": 0.31}, {"nucleus": "¹⁷O", "count": 1, "place_Å": "3.03 1.84 -2.42", "from_the_nearest_atom_with_the_most_spin_Å": 3.35, "neighbours": "2 Si at 1.61 Å", "spin_on_each_atom": {"HSE06": 0.031, "DD-PBE0": 0.032, "r²SCAN": 0.031, "PBEsol": 0.03}, "spin_in_its_sphere_in_HSE06": {"s": 0.002, "p": 0.007}, "isotropic_a_MHz": {"HSE06": -15.8, "DD-PBE0": -15.8, "r²SCAN": -18.7, "PBEsol": -16.5}, "core's_part_of_a_in_HSE06_MHz": 0.88, "axial_b_MHz": {"HSE06": -1.66, "DD-PBE0": -1.72, "r²SCAN": -1.93, "PBEsol": -1.52}, "principal_values_in_HSE06_MHz": [-19.1, -14.1, -14.1], "axis_of_b_in_HSE06": "-0.60 -0.31 0.74", "quadrupole_coupling_eQVzz/h_MHz": {"HSE06": -5.49, "DD-PBE0": -5.59, "r²SCAN": -5.24, "PBEsol": -5.2}, "η_in_HSE06": 0.2}, {"nucleus": "²⁹Si", "count": 1, "place_Å": "-1.91 0.75 1.82", "from_the_nearest_atom_with_the_most_spin_Å": 3.3, "neighbours": "4 O at 1.61 to 1.63 Å", "spin_on_each_atom": {"HSE06": 0.002, "DD-PBE0": 0.002, "r²SCAN": 0.002, "PBEsol": 0.003}, "spin_in_its_sphere_in_HSE06": {"s": 0.001, "p": 0.001}, "isotropic_a_MHz": {"HSE06": -10.5, "DD-PBE0": -8.72, "r²SCAN": -10.3, "PBEsol": -14.2}, "axial_b_MHz": {"HSE06": -0.64, "DD-PBE0": -0.59, "r²SCAN": -0.6, "PBEsol": -0.71}, "principal_values_in_HSE06_MHz": [-11.7, -9.86, -9.79], "axis_of_b_in_HSE06": "0.83 -0.30 -0.47"}], "agreement_between_methods": {"about": "Each is against HSE06. The overlap is 1 − Σ|s − s′|/Σ(|s| + |s′|) over all atoms, and is 1 where their spins are the same. The counts and the mean are over the shells above that have a principal value of 5 MHz or more in HSE06, and the mean is of the changes' sizes, in the principal value whose axis lies nearest to that of HSE06's largest.", "DD-PBE0": {"overlap_of_the_atoms'_spins": 0.98, "shells_with_the_same_sign_of_a": "7 of 7", "same_strongest_shell": true, "mean_change_in_the_largest_principal_value_percent": 6}, "r²SCAN": {"overlap_of_the_atoms'_spins": 0.99, "shells_with_the_same_sign_of_a": "7 of 7", "same_strongest_shell": true, "mean_change_in_the_largest_principal_value_percent": 5}, "PBEsol": {"overlap_of_the_atoms'_spins": 0.96, "shells_with_the_same_sign_of_a": "7 of 7", "same_strongest_shell": true, "mean_change_in_the_largest_principal_value_percent": 12}}, "host_crystal": {"space_group": "P3_221", "primitive_cell_Å": ["4.9192 0.0000 0.0000", "-2.4596 4.2602 0.0000", "0.0000 0.0000 5.4160"], "supercell_matrix": [[-2, 1, 0], [-2, -3, 0], [2, 1, 2]], "nearest_image_Å": 13}, "run_times": ["a rough start in PBEsol or PBEsol+U, an HSE06 relaxation, and the couplings in HSE06 and then in the three other methods, in VASP (145 atoms): 7,181 s on 16 vCPUs (AMD EPYC)."]}